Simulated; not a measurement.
{"formula": "Mn2CoB2", "space_group": "P4/mbm", "property": "electric field gradients and quadrupole couplings", "method": {"name": "r²SCAN", "program": "dft", "known_error": "In our tests on 74 crystals, none a known magnet or with a U, 83 quadrupole couplings lay typically 10% from the measured ones, but small ones can be far off, and in four salts with nearly degenerate d orbitals Fe's Mössbauer splittings were mostly 1.6 to 3 times too large."}, "notes": ["The gradients are for atoms at rest. Vzz is the tensor's principal value of largest size. A coupling is the size of eQVzz/h, for the isotope's tabulated quadrupole moment Q (Stone, IAEA, INDC(NDS)-0833, 2021).", "The gradients are those of the magnetic state, whose order, uneven filling of the orbitals or slight distortion can give a site a gradient or an asymmetry that the structure's symmetry forbids. Where it makes a site's atoms differ, the largest is given. An NQR line leaves out the hyperfine field of that order, which would split it.", "The remaining notes are on the crystal's structure and ground state.", "r²SCAN puts the magnetic metals Cr, Fe and Co too low in energy beside many of their compounds, so one that has been made can seem unstable, most of all where that element is among its competing phases.", "r²SCAN can give a metal moments that are too large, or that the real one lacks, and can choose the wrong order."], "caution": "Some of these results are doubtful; see the notes after them.", "values": {"sites": {"Mn": {"Vzz_1e21_V_per_m2": 1.3, "asymmetry": 0.76, "isotope": "55Mn", "quadrupole_coupling_size_MHz": 10.4, "highest_NQR_line_MHz": 2.86}, "Co": {"Vzz_1e21_V_per_m2": 1.09, "asymmetry": 0.0, "isotope": "59Co", "quadrupole_coupling_size_MHz": 11.1, "highest_NQR_line_MHz": 2.38}, "B": {"Vzz_1e21_V_per_m2": -0.24, "asymmetry": 0.27, "Vzz_axis": "at right angles to c (towards a neighbouring B)", "isotope": "11B", "quadrupole_coupling_size_MHz": 0.232, "highest_NQR_line_MHz": 0.117}}}, "structure": {"cell": {"a": 5.497, "c": 3.005}, "sites": [["Mn", "4g", 0.1749, 0.6749, 0], ["Co", "2b", 0, 0, 0.5], ["B", "4h", 0.3848, 0.8848, 0.5]], "relaxed_in": "r²SCAN", "starting_structure": "a calculated one from the Alexandria database"}, "ground_state": {"method": "r²SCAN", "program": "dft", "energy_above_hull_meV_per_atom": 9, "magnetic_order": "ferromagnetic"}, "notes_on_the_results": {"notes": ["By Löwdin's projections, B's p orbital along the axis of Vzz holds 0.95 electrons, and the two across it 0.97 each on average. These counts move charge from anions to cations, so they compare only between sites with like neighbours, and to about 0.03 electron. In our tests an imbalance of under 0.2 electron followed the gradient poorly.", "At Mn and Co, a coarser mesh of k-points may change the gradient by up to a quarter, or by 0.04 × 10²¹ V/m² where it is small."]}, "run_times": {"this_property": ["r²SCAN single point with electric field gradients, 2 runs (10 atoms, spin-polarised): 41 s (1,920 k-points) and 67 s (4,356 k-points) on 16 vCPUs (AMD EPYC).", "r²SCAN single point (10 atoms, 980 k-points, spin-polarised): 54 s on 4 vCPUs (AMD EPYC).", "Together these used 32 vCPU-minutes."]}}